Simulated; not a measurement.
{"formula": "Rb8Au5Cl", "space_group": "I-4", "property": "orbital make-up of the electronic states", "method": {"name": "r²SCAN, with Löwdin's projections of the states", "program": "our DFT code", "known_error": "In our tests on 61 crystals, our DFT code and VASP agreed within 0.05 eV on a centre and 1 point on a share nine times in ten, but another choice of orbitals often changes a share by 10 to 60% of itself, and typically moves a centre by 0.1 eV, or by 0.3 for an early metal's d and 0.7 for a metal's p."}, "notes": ["Our DFT code projects the states on free atoms' orbitals, made orthogonal by Löwdin's method, and our own script averages over energy, so counts and shares are approximate.", "A shell's centre is the mean energy of the middle 80% of its filled states, over all its element's atoms, and its marks are the means around their 10% and 90% points. Its count includes its share of the bonds, so a formally empty shell has one too.", "Energies are from the Fermi level, and states are counted down to −12 eV, or −17 for Rb 4p and Cl 3p. A shell may have gaps between its marks, so its centre is a mean and needn't be a level. Weight in a distant band can pull a mark far out, and the centre too.", "Densities of states are of both spins, and are converged to about 5%, except beside narrow peaks and in dips. Those at the Fermi level are averaged over about 0.1 eV, so beside a steep edge they take in its tail.", "The empty d shell of Rb isn't projected on, though those of Ca, Sr and Ba are. So the other atoms' figures take in part of that weight, and can read up to about a fifth higher than they would beside one of those three.", "These states are calculated without spin–orbit coupling, which would split Au 5d and Rb 4p."], "caution": "Some of these results are doubtful; see the notes after them.", "structure": {"cell": {"a": 10.283, "c": 10.28}, "sites": [["Rb", "8g", 0.0723, 0.1816, 0.2979], ["Rb", "8g", 0.0746, 0.3264, 0.9505], ["Au", "2a", 0, 0, 0], ["Au", "8g", 0.125, 0.2497, 0.6238], ["Cl", "2c", 0, 0.5, 0.25]], "relaxed_in": "r²SCAN", "starting_structure": "a calculated one from the Alexandria database"}, "values": {"filled_shells": {"Rb 4p": {"electrons_per_atom": 6.0, "centre_eV": -13.24, "lower_mark_eV": -13.4, "upper_mark_eV": -13.1}, "Au 5d": {"electrons_per_atom": 9.9, "centre_eV": -4.26, "lower_mark_eV": -4.4, "upper_mark_eV": -4.2}, "Cl 3p": {"electrons_per_atom": 5.8, "centre_eV": -5.27, "lower_mark_eV": -5.3, "upper_mark_eV": -5.2}}, "states_at_the_fermi_level_per_eV_per_atom": 0.7, "mean_states_per_eV_per_atom_in_ranges_from_the_fermi_level": {"−1.5 to 0 eV": 0.095, "−0.3 to 0 eV": 0.48, "0 to 0.3 eV": 0.62, "0 to 1.5 eV": 0.61}, "shares_at_the_fermi_level_percent": {"Cl 3p": 1, "Au 5d": 1, "the rest": 99}, "states_at_the_fermi_level_per_eV_per_atom_of_its_element": {"Au 5d": 0.011, "Cl 3p": 0.082}}, "ground_state": {"method": "r²SCAN", "program": "our DFT code", "energy_above_hull_meV_per_atom": 41, "magnetic_order": "none"}, "notes_on_the_results": {"notes": ["Within 1.5 eV of the Fermi level the density of states, per eV and atom and averaged over about 0.1 eV, is highest (0.84) at the upper end of that range. Unaveraged, it is under 0.002, as in a gap or a very light band, from about −3.09 to −0.29 eV.", "The rest of the states lies in shells that aren't named, such as most elements' outer s, or in no orbital, as between the atoms. At the Fermi level it is so large that the named shells are a poor description. Most metals' empty p shells aren't projected on, so their neighbours' counts and shares take in part of that weight.", "The remaining notes are on the crystal's structure and ground state.", "The ground state's Fermi level lies about 0.2 eV above a gap of about 2.9 eV, with 2 electrons between them for every 14 atoms."]}, "run_times": {"this_property": ["Our DFT code, r²SCAN single point with density of states (14 atoms, 5×5×5 k-mesh, 9×9×9 k-mesh for the density of states): 2.7 min on 16 vCPUs (Intel Xeon)."]}}